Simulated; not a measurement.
{"material": "amorphous Si₈₈Ta₁₂ oxide", "family": "silicate, aluminate and oxynitride glasses", "design": {"Al": 0, "Mg": 0, "Sr": 0, "La": 0, "Y": 0, "Sc": 0, "Ta": 12, "Ti": 0, "nitrogen": 0}, "nominal_atomic_percent": {"Si": 28.76, "Ta": 3.92, "O": 67.32}, "method": "A learned potential (a NEP fitted to r²SCAN) cooled 16 melts of about 400 atoms from 4068 K at 7 K/ps in LAMMPS. Anions were kept from pairing in the melts, and any percentage of N in the name is of the anions. The densities and neighbours are the potential's, at 300 K, over the 16 that stayed amorphous. The mean coordination counts the anions around a cation, which lie within 2.1 Å of Si and 2.6 Å of Ta. The neighbours are counted in the same way. The rest are means over small cells, which the potential quenched faster. r²SCAN in the DFT code relaxed the atoms without spin, in a cell whose volume the potential had set, and HSE06 was run on the result. A gap lies between a cell's highest filled and lowest empty levels at Γ, so tail and defect states count. The formation energy is from the elements' crystals and O₂ and N₂ molecules, with no correction. The quench is many orders of magnitude faster than any real melt's, and the glass has no hydrogen or pores, so a deposited film may be denser or lighter. This composition may crystallise or unmix when it is really melted.", "check_against_measurements": {"summary": "This method's density was compared with 56 measurements on bulk silicate, aluminate and oxynitride glasses, of which 23 were new after the potential's last refit. It was 4% low on average and 11% low at worst, in the only glass with Ta, and a change between two glasses was off by 3.7% (root mean square). Only one glass had Ti, and every one with nitrogen also had Mg, Sr, Sc, Y or La. The number density is the same quantity over the known mean mass, so it has the same errors. No deposited film was compared, and nor was any gap, formation energy or coordination number.", "properties": {"density": {"bar": "met", "least_change_taken_as_resolved": "8%"}, "number density": {"bar": "met", "least_change_taken_as_resolved": "8%"}}}, "density_g_per_cm3": {"mean": 2.798, "standard_error": 0.016}, "atoms_per_nm3": {"mean": 64.91, "standard_error": 0.35}, "mean_coordination": {"mean": 4.116, "standard_error": 0.003}, "formation_energy_ev_per_atom": {"mean": -2.923, "standard_error": 0.008}, "r2scan_gap_ev": {"mean": 4.716, "standard_error": 0.161}, "hse06_gap_ev": {"mean": 5.898, "standard_error": 0.181}, "each_glass_density_g_per_cm3": [2.904, 2.805, 2.778, 2.761, 2.833, 2.763, 2.846, 2.768, 2.784, 2.748, 2.888, 2.776, 2.907, 2.716, 2.701, 2.788], "neighbours": {"Si": {"O": {"number": 3.999, "distance_angstrom": 1.624}}, "Ta": {"O": {"number": 4.964, "distance_angstrom": 1.932}}}, "small_cells": {"asked": 6, "relaxed": 6, "with_hse06": 6, "whose_relaxation_ended_early": 0, "with_crystalline_order": 0}, "run_times": ["a learned potential's quench at 7 K/ps in LAMMPS, 4 melts to a run, 4 runs (401 atoms): 4,450 to 4,543 s each on 4 vCPUs (AMD EPYC).", "a learned potential's quench of 6 small cells in LAMMPS (83 atoms): 242 s on 4 vCPUs (AMD EPYC).", "r²SCAN relaxation, 6 runs (79 to 83 atoms): 45 to 118 s each on 16 vCPUs (AMD EPYC, Intel Xeon).", "r²SCAN single point, 6 runs (79 to 83 atoms): 9 to 10 s each on 16 vCPUs (AMD EPYC).", "HSE06 single point, 6 runs (79 to 83 atoms): 19 to 29 s each on 16 vCPUs (AMD EPYC, Intel Xeon)."]}